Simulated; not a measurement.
{"formula": "SrAu4Al2", "space_group": "I4/mmm", "property": "orbital make-up of the electronic states", "method": {"name": "r²SCAN, with Löwdin's projections of the states", "program": "our DFT code", "known_error": "In our tests on 61 crystals, our DFT code and VASP agreed within 0.05 eV on a centre and 1 point on a share nine times in ten, but another choice of orbitals often changes a share by 10 to 60% of itself, and typically moves a centre by 0.1 eV, or by 0.3 for an early metal's d and 0.7 for a metal's p."}, "notes": ["Our DFT code projects the states on free atoms' orbitals, made orthogonal by Löwdin's method, and our own script averages over energy, so counts and shares are approximate.", "A shell's centre is the mean energy of the middle 80% of its filled states, over all its element's atoms, and its marks are the means around their 10% and 90% points. Its count includes its share of the bonds, so a formally empty shell has one too.", "Energies are from the Fermi level, and states are counted down to −12 eV, or −17 for Al 3p. A shell may have gaps between its marks, so its centre is a mean and needn't be a level. Weight in a distant band can pull a mark far out, and the centre too.", "Densities of states are of both spins, and are converged to about 5%, except beside narrow peaks and in dips. Those at the Fermi level are averaged over about 0.1 eV, so beside a steep edge they take in its tail.", "The rest of the states lies in shells that aren't named, such as most elements' outer s, or in no orbital, as between the atoms. Most metals' empty p shells aren't projected on, so their neighbours' counts and shares take in part of that weight.", "The empty d shell of Sr is projected on for the shares, and not for the counts.", "The d shell of Sr is wide enough to take in part of the neighbours' states, so its weight at the Fermi level can be too high.", "These states are calculated without spin–orbit coupling, which would split Au 5d."], "values": {"filled_shells": {"Au 5d": {"electrons_per_atom": 9.7, "centre_eV": -5.07, "lower_mark_eV": -6.4, "upper_mark_eV": -3.4}, "Al 3p": {"electrons_per_atom": 2.6, "centre_eV": -4.07, "lower_mark_eV": -7.6, "upper_mark_eV": -0.7}}, "states_at_the_fermi_level_per_eV_per_atom": 0.31, "mean_states_per_eV_per_atom_in_ranges_from_the_fermi_level": {"−1.5 to 0 eV": 0.28, "−0.3 to 0 eV": 0.29, "0 to 0.3 eV": 0.3, "0 to 1.5 eV": 0.28}, "shares_at_the_fermi_level_percent": {"Al 3p": 34, "Sr 4d": 17, "Au 5d": 14, "the rest": 35}, "states_at_the_fermi_level_per_eV_per_atom_of_its_element": {"Sr 4d": 0.38, "Au 5d": 0.073, "Al 3p": 0.37}}, "structure": {"cell": {"a": 6.971, "c": 5.487}, "sites": [["Sr", "2a", 0, 0, 0], ["Au", "8h", 0.3, 0.3, 0], ["Al", "4d", 0, 0.5, 0.25]], "relaxed_in": "r²SCAN", "starting_structure": "a calculated one from the Alexandria database"}, "ground_state": {"method": "r²SCAN", "program": "our DFT code", "energy_above_hull_meV_per_atom": 67, "magnetic_order": "none"}, "notes_on_the_results": {"notes": ["Within 1.5 eV of the Fermi level the density of states, per eV and atom and averaged over about 0.1 eV, is highest (0.37) at +0.70 eV. Within 1.5 eV of the Fermi level it is lowest (0.17) at +1.35 eV."]}, "run_times": {"this_property": ["Our DFT code, r²SCAN single point with density of states, 2 runs (7 atoms, 8×8×8 k-mesh, 15×15×15 k-mesh for the density of states): 7 to 10 s each on 16 vCPUs (AMD EPYC).", "Of these, the runs added for the analysis of the shells (methods run: r²SCAN) used 2.7 vCPU-minutes.", "Of these, the runs added for the analysis of the Fermi level (methods run: r²SCAN) used 1.9 vCPU-minutes.", "A calculation may also rest on runs that weren't added for it."]}}